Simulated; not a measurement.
{"formula": "Cs2CrSe2S", "space_group": "C2/c", "property": "band gap", "method": {"name": "HSE06, without phonons or spin–orbit coupling", "program": "dft", "known_error": "In our tests on 44 magnetic insulators of 3d metals, HSE06 missed the measured gap, mostly an edge of absorption, by 0.7 eV on average, and was usually too wide."}, "notes": ["The least direct gap is taken within one spin.", "HSE06 can open a false gap in a magnetic chalcogenide, pnictide or intermetallic compound of V, Cr, Fe, Co or Ni that is really a metal, or make a real gap far too wide: in one of our tests three times the measured one.", "Coordinates of k are in the reciprocal axes of the conventional cell.", "The remaining notes are on the crystal's structure and ground state.", "r²SCAN+rVV10 can choose the wrong magnetic order, or give one to a crystal that really has none."], "values": {"band_gap_eV": 0.81, "gap_type": "indirect, but nearly direct", "valence_top_at": "Γ", "conduction_bottom_at": "zone-boundary point k = (1, 0, 0)", "least_direct_gap_eV": 0.82, "least_direct_gap_at": "Γ"}, "structure": {"cell": {"a": 12.772, "b": 8.946, "c": 6.853, "beta": 95.83}, "sites": [["Cs", "8f", 0.1519, 0.149, 0.1966], ["Cr", "4e", 0, 0.577, 0.25], ["Se", "8f", 0.1239, 0.4643, 0.4876], ["S", "4e", 0, 0.8204, 0.25]], "relaxed_in": "r²SCAN+rVV10", "starting_structure": "a calculated one, made by putting other elements into a structure from the Materials Project or the Crystallography Open Database and relaxing it with the learned potential PET-OMat"}, "ground_state": {"method": "r²SCAN+rVV10", "program": "dft", "energy_above_hull_meV_per_atom": 74, "band_gap_eV": 0.38, "magnetic_order": "ferromagnetic"}, "notes_on_the_results": {"notes": ["Both edges belong to the majority spin."]}, "run_times": {"this_property": ["HSE06 single point with band energies (12 atoms, 3×3×3 k-mesh, bands at 7 k-points, spin-polarised): 87 s on 16 vCPUs (Intel Xeon).", "PBEsol+U single point, 5 runs (12 atoms, 9 k-points, spin-polarised): 17 to 32 s each on 4 vCPUs (Intel Xeon), summing to 1.9 min.", "PBEsol+U search for the lowest filling of the orbitals (12 atoms, 9 k-points, spin-polarised, light settings): 21 s on 4 vCPUs (Intel Xeon).", "HSE06 single point (12 atoms, 3×3×3 k-mesh, spin-polarised): 52 s on 16 vCPUs (Intel Xeon).", "Together these used 46 vCPU-minutes."]}}